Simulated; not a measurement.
{"material": "Pm-3m Ba₃SnO(110) on C2/c Pd₅B₂(100)", "family": "joints between two conductors", "design": {"substrate": "Pd5B2", "film": "Ba3SnO", "fit": 1}, "method": "One abrupt interface between two stoichiometric slabs in vacuum, at 0 K, with the film strained to the substrate. Indices are on the axes of each space group's standard setting. Each crystal was relaxed beforehand in r²SCAN+rVV10 in VASP. The learned potential PET-MAD ranked its faces and endings, and with D3 chose the arrangement, and but for magnetic metals and some other magnets set the film's thinning and inner displacements and each slab's far face, which DFT holds as they are. r²SCAN+rVV10 in our DFT code (PAW, 480 eV, dipole correction) relaxed up to 6 Å on each side of the interface, and the same atoms of each slab alone, for up to three pairs of endings. The values are those of the pair with the highest work of separation less the cost of its two cuts, which is the potential's less what the bare slabs gain in DFT.", "check_against_measurements": {"summary": "The works were compared with published values for 30 pairs. The 6 pairs of solid elements, whose values rest on estimated surface energies, were 0.27 J/m² off (root mean square), but the 24 of a metal on a carbide, nitride or boride, mostly measured as liquid drops and then raised by 28% (the median by which the solid metals' calculated surface energies exceed their liquids' measured surface tensions), were 1.3 J/m² too high on average, and their differences hardly beat predicting none (1.15 against 1.26 J/m²). The work functions of 41 faces, nearly all of elements, were 0.31 eV off, and 0.11 eV too low on average. Works between other compounds, and the distance, are unchecked. About a fifth of the library was added after this comparison: most of its magnets, ordered alloys and semimetals, every crystal of over 24 atoms, and those with Pr, Nd or a noble gas.", "properties": {"work of separation": {"bar": "missed, with an error in a change of 1.18 J/m², against a bar of 0.45 and 1.44 for predicting no change", "least_change_taken_as_resolved": "1.45 J/m²"}, "contact potential": {"bar": "missed, with an error in a change of 0.41 eV, against a bar of 0.30 and 0.82 for predicting no change", "least_change_taken_as_resolved": "0.45 eV"}}}, "warnings": ["Nothing tests how far the two crystals would react in time, or whether this interface could be grown. Other faces, endings or oxygen contents can give very different values."], "caution": "Some of these results are doubtful; see the notes after them.", "substrate": {"formula": "Pd5B2", "space_group": "C2/c", "lattice_lengths_A": [12.818, 4.963, 5.477], "face": "(100)", "cells_in_the_ending": 1, "outer_planes_before_relaxing": "Pd₂, Pd₂B₂ at 1.3 Å, Pd₂ at 2.7 Å", "on_the_relaxed_bare_face": "each element's outermost atom lies at a depth of 0.0 Å for Pd and 1.3 Å for B", "bare_work_function_eV": 4.44}, "film": {"formula": "Ba3SnO", "space_group": "Pm-3m", "lattice_lengths_A": [5.438, 5.438, 5.438], "face": "(110)", "cells_in_the_ending": 1, "outer_planes_before_relaxing": "Ba, BaSnO at 1.9 Å (the cut goes through a plane of Ba₂, and leaves it partly filled, with Ba)", "on_the_relaxed_bare_face": "each element's outermost atom lies at a depth of 0.0 Å for Ba, 1.5 Å for O and 1.8 Å for Sn", "note": "The lattice lengths are the unstrained crystal's, and the bare levels the strained film's.", "bare_work_function_eV": 1.78}, "fit": "2 cells of Ba₃SnO(110) on 3 of Pd₅B₂(100), with [001] along [001], in 81.5 Å² and 114 atoms; the film is strained by +0.7% and −3.2% in the plane and +0.8% along its normal", "values": {"work_of_separation_J_per_m2": 1.69, "shortest_distance_across_A": 2.85, "contact_potential_eV": -2.66}, "standard_errors": {"work_of_separation_J_per_m2": 0.01, "contact_potential_eV": 0.12, "shortest_distance_across_A": 0.04}, "definitions": {"work_of_separation_J_per_m2": "The energy to part the interface into two relaxed slabs, with the film still strained.", "shortest_distance_across_A": "The shortest distance between an atom of the substrate and one of the film.", "contact_potential_eV": "The film's work function less the substrate's, on the bare faces that join.", "standard_errors": "Rough allowances for tied endings, a field in a slab, charge in r²SCAN's bands or a semimetal's gap on the k-mesh. They aren't statistical, and leave out the method's own error."}, "search": ["the learned potential PET-MAD, with D3's dispersion, relaxed 30 placings of 3 pairs of endings, and has a work of separation of 1.65 J/m² for this one", "Pd₅B₂ ends, before relaxing and in one cell of its face, in Pd₂, Pd₂B₂ at 1.3 Å, Pd₂ at 2.7 Å", "Ba₃SnO ends, before relaxing and in one cell of its face, in Ba, BaSnO at 1.9 Å (the cut goes through a plane of Ba₂, and leaves it partly filled, with Ba)"], "other_endings": ["in the same DFT with Pd₅B₂ ending in Pd₂, Pd₂B₂ at 1.4 Å, Pd₂ at 2.7 Å, which ranks 0.07 J/m² behind: contact potential −2.46 eV and work of separation 1.68 J/m², with a bare work function of 4.24 eV for Pd₅B₂ and Sn–Pd nearest across (its joined cell's furthest atom, of Ba, moved 3.18 Å; less sure, for a rearranged joined cell)", "in the same DFT with Pd₅B₂ ending in Pd₂B₂, Pd₂ at 1.5 Å, Pd₂ at 2.4 Å, which ranks 0.21 J/m² behind: contact potential −3.07 eV and work of separation 1.49 J/m², with a bare work function of 4.85 eV for Pd₅B₂ and Ba–B nearest across (its joined cell's furthest atom, of Ba, moved 3.08 Å; less sure, for a rearranged joined cell)", "another pair of endings ties with the first, in this ranking or in the potential's alone, so its values could have come first"], "bonding": "shortest distance across 2.85 Å (Sn–Pd, the film's atom first); contacts within 1.17 times their covalent radii and 0.7 Å of both atoms' shortest: Sn–Pd 4.9 per nm² at 2.85–3.20 Å, Ba–Pd 24.5 per nm² at 2.88–3.77 Å, Ba–B 2.5 per nm² at 3.24–3.28 Å", "structure": {"cell_A": [[0.0, 5.477, 0.0], [-14.888, 0.0, 0.0], [0.0, 0.0, 38.4]], "symbols": "Pd Pd B B Pd Pd Pd Pd B B Pd Pd Pd Pd Pd Pd B B Pd Pd Pd Pd B B Pd Pd Pd Pd Pd Pd B B Pd Pd Pd Pd B B Pd Pd Pd Pd Pd Pd B B Pd Pd Pd Pd B B Pd Pd Pd Pd Pd Pd B B Pd Pd Pd Pd B B Pd Pd Pd Pd Pd Pd B B Pd Pd Pd Pd B B Pd Pd Pd Pd Ba Ba Sn O Ba Ba Ba Sn O Ba Ba Ba Sn O Ba Ba Ba Sn O Ba Ba Ba Sn O Ba Ba Ba Sn O Ba", "substrate_atoms": 84, "positions_from_the_learned_potential_A": [[-6.9, 1.75, 7.41], [-7.99, 4.48, 7.41], [-6.17, 3.63, 7.87], [-8.72, 0.89, 7.87], [-5.38, 5.33, 8.7], [-9.51, 2.59, 8.7], [-7.04, 3.37, 9.86], [-7.85, 0.63, 9.86], [-6.44, 4.94, 11.14], [-8.45, 2.2, 11.14], [-5.43, 1.37, 11.25], [-9.46, 4.11, 11.25], [-7.79, 0.57, 12.52], [-7.1, 3.31, 12.52], [-9.48, 2.54, 13.6], [-5.38, 5.27, 13.76], [-8.45, 4.4, 13.97], [-6.4, 1.69, 13.94], [-7.73, 0.52, 15.19], [-6.99, 3.29, 15.17], [-9.57, 4.1, 15.94], [-5.27, 1.32, 16.34], [-8.87, 0.19, 17.23], [-5.88, 2.85, 17.65], [-7.91, 2.15, 17.4], [-7.03, 4.84, 17.71], [-5.28, 1.23, 19.1], [-9.65, 4.12, 18.57], [-1.94, 1.75, 7.41], [-3.03, 4.48, 7.41], [-1.21, 3.63, 7.87], [-3.76, 0.89, 7.87], [-0.42, 5.33, 8.7], [-4.55, 2.59, 8.7], [-2.08, 3.37, 9.86], [-2.89, 0.63, 9.86], [-1.48, 4.94, 11.14], [-3.49, 2.2, 11.14], [-0.47, 1.37, 11.25], [-4.5, 4.11, 11.25], [-2.83, 0.57, 12.52], [-2.13, 3.31, 12.52], [-4.49, 2.53, 13.77], [-0.49, 5.27, 13.78], [-3.45, 4.43, 13.98], [-1.51, 1.7, 14.06], [-2.89, 0.54, 15.25], [-2.17, 3.29, 15.26], [-4.61, 4.05, 16.37], [-0.47, 1.34, 16.33], [-4.08, 0.1, 17.75], [-0.97, 2.91, 17.77], [-2.92, 2.07, 17.81], [-2.12, 4.81, 17.71], [-0.2, 1.4, 19.08], [-4.85, 3.99, 19.14], [-11.86, 1.75, 7.41], [-12.95, 4.48, 7.41], [-11.13, 3.63, 7.87], [-13.69, 0.89, 7.87], [-10.34, 5.33, 8.7], [-14.48, 2.59, 8.7], [-12.0, 3.37, 9.86], [-12.82, 0.63, 9.86], [-11.4, 4.94, 11.14], [-13.42, 2.2, 11.14], [-10.4, 1.37, 11.25], [-14.42, 4.11, 11.25], [-12.75, 0.57, 12.52], [-12.06, 3.31, 12.52], [-14.47, 2.53, 13.77], [-10.38, 5.28, 13.6], [-13.46, 4.43, 13.92], [-11.42, 1.67, 13.99], [-12.87, 0.53, 15.19], [-12.11, 3.31, 15.18], [-14.63, 4.07, 16.33], [-10.31, 1.36, 15.93], [-14.05, 0.19, 17.61], [-10.98, 2.97, 17.24], [-12.93, 2.11, 17.47], [-12.1, 4.85, 17.65], [-10.27, 1.29, 18.54], [-14.62, 4.21, 19.08], [-0.28, 2.51, 30.99], [-2.76, 5.25, 29.64], [-6.44, 5.25, 29.32], [-2.3, 2.51, 29.52], [-4.58, 2.51, 27.77], [-0.93, 2.51, 27.33], [-6.3, 5.25, 25.62], [-2.57, 5.25, 25.62], [-6.3, 2.51, 25.62], [-0.63, 2.61, 23.24], [-4.38, 2.55, 23.34], [-2.52, 5.42, 20.91], [-6.1, 5.23, 21.41], [-2.53, 2.25, 21.95], [-12.19, 2.63, 20.27], [-7.72, 2.51, 30.99], [-10.2, 5.25, 29.64], [-13.89, 5.25, 29.32], [-9.75, 2.51, 29.52], [-12.02, 2.51, 27.77], [-8.37, 2.51, 27.33], [-13.74, 5.25, 25.62], [-10.02, 5.25, 25.62], [-13.74, 2.51, 25.62], [-8.1, 2.54, 23.74], [-11.8, 2.46, 23.93], [-10.1, 5.27, 21.71], [-13.89, 5.37, 21.55], [-10.01, 2.5, 22.04], [-7.9, 2.47, 20.26]], "relaxed_positions_A": [[-6.9, 1.75, 7.41], [-7.99, 4.48, 7.41], [-6.17, 3.63, 7.87], [-8.72, 0.89, 7.87], [-5.38, 5.33, 8.7], [-9.51, 2.59, 8.7], [-7.04, 3.37, 9.86], [-7.85, 0.63, 9.86], [-6.44, 4.94, 11.14], [-8.45, 2.2, 11.14], [-5.43, 1.37, 11.25], [-9.46, 4.11, 11.25], [-7.79, 0.57, 12.52], [-7.1, 3.31, 12.52], [-9.48, 2.53, 13.6], [-5.37, 5.26, 13.77], [-8.45, 4.39, 13.99], [-6.41, 1.68, 13.95], [-7.71, 0.5, 15.2], [-6.98, 3.3, 15.18], [-9.58, 4.12, 15.97], [-5.27, 1.33, 16.35], [-8.87, 0.21, 17.24], [-5.88, 2.87, 17.65], [-7.91, 2.16, 17.4], [-7.01, 4.86, 17.71], [-5.25, 1.21, 19.12], [-9.62, 4.1, 18.59], [-1.94, 1.75, 7.41], [-3.03, 4.48, 7.41], [-1.21, 3.63, 7.87], [-3.76, 0.89, 7.87], [-0.42, 5.33, 8.7], [-4.55, 2.59, 8.7], [-2.08, 3.37, 9.86], [-2.89, 0.63, 9.86], [-1.48, 4.94, 11.14], [-3.49, 2.2, 11.14], [-0.47, 1.37, 11.25], [-4.5, 4.11, 11.25], [-2.83, 0.57, 12.52], [-2.13, 3.31, 12.52], [-4.5, 2.53, 13.77], [-0.49, 5.27, 13.77], [-3.46, 4.42, 13.99], [-1.51, 1.68, 14.05], [-2.89, 0.55, 15.24], [-2.17, 3.29, 15.25], [-4.6, 4.05, 16.38], [-0.47, 1.35, 16.31], [-4.08, 0.11, 17.76], [-0.96, 2.94, 17.73], [-2.92, 2.1, 17.77], [-2.11, 4.84, 17.68], [-0.19, 1.45, 19.06], [-4.84, 3.97, 19.16], [-11.86, 1.75, 7.41], [-12.95, 4.48, 7.41], [-11.13, 3.63, 7.87], [-13.69, 0.89, 7.87], [-10.34, 5.33, 8.7], [-14.48, 2.59, 8.7], [-12.0, 3.37, 9.86], [-12.82, 0.63, 9.86], [-11.4, 4.94, 11.14], [-13.42, 2.2, 11.14], [-10.4, 1.37, 11.25], [-14.42, 4.11, 11.25], [-12.75, 0.57, 12.52], [-12.06, 3.31, 12.52], [-14.48, 2.53, 13.77], [-10.37, 5.27, 13.62], [-13.46, 4.43, 13.95], [-11.42, 1.66, 14.01], [-12.87, 0.54, 15.2], [-12.12, 3.31, 15.19], [-14.64, 4.08, 16.31], [-10.29, 1.39, 15.95], [-14.04, 0.2, 17.58], [-10.99, 2.98, 17.26], [-12.94, 2.13, 17.48], [-12.07, 4.87, 17.62], [-10.28, 1.26, 18.56], [-14.6, 4.25, 19.06], [-0.24, 2.53, 30.98], [-2.72, 5.27, 29.63], [-6.41, 5.27, 29.31], [-2.27, 2.53, 29.51], [-4.54, 2.53, 27.76], [-0.89, 2.53, 27.32], [-6.26, 5.27, 25.61], [-2.54, 5.27, 25.61], [-6.26, 2.53, 25.61], [-0.63, 2.64, 23.28], [-4.33, 2.56, 23.36], [-2.49, 5.49, 20.88], [-6.05, 5.25, 21.45], [-2.49, 2.32, 21.94], [-12.17, 2.66, 20.26], [-7.68, 2.53, 30.98], [-10.17, 5.27, 29.63], [-13.85, 5.27, 29.31], [-9.71, 2.53, 29.51], [-11.99, 2.53, 27.76], [-8.34, 2.53, 27.32], [-13.71, 5.27, 25.61], [-9.98, 5.27, 25.61], [-13.71, 2.53, 25.61], [-8.06, 2.57, 23.72], [-11.79, 2.49, 23.88], [-10.05, 5.29, 21.69], [-13.84, 5.38, 21.57], [-9.97, 2.54, 22.03], [-7.84, 2.49, 20.26]], "largest_force_eV_per_A": 0.02}, "notes_on_the_results": {"warnings": ["Ba₃SnO has few states at its Fermi level, which its faces, strain or doping can therefore move, and it's calculated without spin–orbit coupling. On this k-mesh its slab shows a gap of 0.13 eV, within which that level is unsure, and the standard errors allow half of it.", "The joined cell has rearranged, moving an atom of Ba in Ba₃SnO by 3.4 Å, and another search could end elsewhere.", "In the joined cell, through much of the slab of Ba₃SnO, some distances between neighbours have changed by about 0.3 Å beyond any strain, so it may no longer have the structure that is named."]}, "run_times": ["structure search with the learned potential PET-MAD and D3 (114 atoms): 345 s on 16 vCPUs (AMD EPYC).", "r²SCAN+rVV10 relaxation of a slab in our DFT code, 6 runs (84 to 114 atoms): 178 to 540 s each on 16 vCPUs (AMD EPYC, Intel Xeon).", "r²SCAN+rVV10 single point of a slab in our DFT code, 3 runs (114 atoms): 536 to 934 s each on 60 vCPUs (Intel Xeon).", "r²SCAN+rVV10 single point of a slab in our DFT code, 3 runs (84 atoms): 227 to 317 s each on 16 vCPUs (AMD EPYC, Intel Xeon).", "r²SCAN+rVV10 relaxation of a slab in our DFT code (30 atoms): 147 s on 16 vCPUs (Intel Xeon).", "r²SCAN+rVV10 single point of a slab in our DFT code (30 atoms): 239 s on 16 vCPUs (AMD EPYC)."]}